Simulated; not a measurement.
{"formula": "CsMnS2", "space_group": "C2/m", "property": "refractive index and optical absorption", "method": {"name": "r²SCAN+rVV10 by independent particles, moved to HSE06's gap, without excitons, local fields, phonons or spin–orbit coupling", "program": "dft", "known_error": "We have no test on magnets, and in our tests on 54 other crystals with direct gaps over 1.2 eV, it missed the refractive index measured below the gap by 3% on average."}, "notes": ["HSE06 can hold up moments and open a false gap in a compound that is really a metal, as many with one d electron or a mixed valence are.", "The onsets share the error of HSE06's gap. In our tests on 44 magnetic insulators of 3d metals, HSE06 missed the measured gap, mostly an edge of absorption, by 0.7 eV on average, and was usually too wide.", "Coordinates of k are in the reciprocal axes of the conventional cell.", "The remaining notes are on the crystal's structure and ground state.", "Without a U, the gap in r²SCAN+rVV10 of a compound with moments on an open d shell can be several times too narrow.", "r²SCAN+rVV10 can choose the wrong magnetic order, or give one to a crystal that really has none."], "caution": "Some of these results are doubtful; see the notes after them.", "values": {"refractive_index_at_long_wavelengths": 2.24, "electronic_permittivity": 5.03, "refractive_index_at_589_nm": 2.24, "refractive_index_at_589_nm_by_polarisation": {"at 31° from a": 2.08, "at 55° from c": 2.27, "along b": 2.37}, "birefringence_at_long_wavelengths": 0.425, "birefringence_at_589_nm": 0.286, "abbe_number": null, "onset_of_direct_absorption_at_1_per_μm_eV": 1.51, "onset_above_band_gap_eV": 0.27, "onset_of_direct_absorption_at_10_per_μm_eV": 3.04, "direct_absorption_at_589_nm_per_μm": 2.2, "efficiency_of_an_ideal_solar_cell_0.5_μm_thick_by_direct_absorption_percent": 24.4}, "structure": {"cell": {"a": 12.631, "b": 5.74, "c": 7.078, "beta": 114.06}, "sites": [["Cs", "4i", 0.1717, 0, 0.6639], ["Mn", "4g", 0, 0.2524, 0], ["S", "4i", 0.1467, 0, 0.1528], ["S", "4i", 0.4686, 0, 0.7366]], "relaxed_in": "r²SCAN+rVV10", "starting_structure": "a guess, made by putting other elements into another crystal's structure, and relaxing or resizing it with learned potentials"}, "ground_state": {"method": "r²SCAN+rVV10", "program": "dft", "energy_above_hull_meV_per_atom": 41, "magnetic_order": "antiferromagnetic"}, "notes_on_the_results": {"notes": ["Every transition is moved up by 0.79 eV, which makes the least direct gap 1.42 eV, as in HSE06. The band gap in HSE06 is 1.23 eV, and without phonons nothing is absorbed between the two.", "The transition across r²SCAN+rVV10's least direct gap, at the zone-boundary point k = (1, 0, −0.5), is weak: its Kane energy 2|p|²/m is 0.02 eV, as a mean over polarisations. The first transition at that point whose mean Kane energy is 1 eV or more lies 1.72 eV higher.", "Some polarisation reaches 1 per μm at 1.43 eV, and at 1.61 eV all of them do, a spread of 0.18 eV. The first polarisation lies at 49° from a and the last at 13° from a, 62° apart.", "Up to 8 eV, the mean ε₂, smoothed by 0.1 eV, has 5 peaks, of which the lowest in energy and the most prominent are 2.0 at 1.8 eV, 5.5 at 3.6 eV, 3.8 at 4.5 eV and 3.9 at 6.6 eV.", "Light of 589 nm lies above the direct gap, so the index there is the real part of a complex one, which we haven't tested and which can change fast with the wavelength. The mean index rises by 0.2042 from 656 to 486 nm, for an Abbe number of 6.1, which doesn't count, since the crystal absorbs at or near those wavelengths.", "Sunlight (AM1.5G) offers 38.3 mA/cm² above the band gap of 1.23 eV, of which a film 500 nm thick on a mirror, with no reflection at its front, absorbs 28.4 by direct transitions. With only the radiative loss of a perfect absorber with that gap, a film's efficiency would be 24.4%. That is as uncertain as the absorption near the edge.", "The shift exceeds the gap that it corrects, so the strength of the absorption near the edge is uncertain. Where that absorption is strong, the index is uncertain too, even at long wavelengths. In a magnet one shift for all transitions is crude, and those within an ion's own shell, which colour many such crystals, are missing.", "The remaining notes are on the crystal's structure and ground state.", "The crystal's relaxation began in space group Immm with 8 atoms in the primitive cell, and didn't keep that symmetry.", "Against the structure on which the magnetic orders were first compared, the lowest one's relaxation strains the crystal by up to 9.9% and shifts atoms by up to 0.38 Å."]}, "run_times": {"this_property": ["HSE06 single point with band energies (8 atoms, 36 k-points, bands at 4 k-points, spin-polarised): 27 s on 16 vCPUs (AMD EPYC).", "r²SCAN+rVV10 single point with independent-particle optics (8 atoms, 200 k-points, 100-point k-mesh for the optics, 88 bands, k·p interpolation between the k-points, spin-polarised): 37 s on 16 vCPUs (Intel Xeon).", "r²SCAN+rVV10 single point with independent-particle optics (8 atoms, 200 k-points, 1 k-point for the optics, 24 empty bands, spin-polarised): 38 s on 16 vCPUs (AMD EPYC).", "Together these used 27 vCPU-minutes."]}}